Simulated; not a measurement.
{"formula": "Co2Ru2Ir5", "space_group": "P-1", "property": "Mössbauer parameters", "of": {"nucleus": "193Ir"}, "method": {"name": "r²SCAN", "program": "dft", "known_error": "These runs use the DFT code's usual PAW data, as the ground state did."}, "notes": ["The hyperfine field rests on the calculated magnetic order, leaves out its orbital and dipolar parts, which can be as large, and isn't given as a value. It has hardly been tested at this nucleus, and may be several times off.", "Spin–orbit coupling is left out, which can move the gradients at and beside Ir. In our tests it moved some heavy elements' by next to nothing, and Bi's in Bi₂Se₃ by over half.", "The gradients are those of the magnetic state, whose order, uneven filling of the orbitals or slight distortion can give a site a gradient or an asymmetry that the structure's symmetry forbids.", "The remaining notes are on the crystal's structure and ground state.", "r²SCAN puts the magnetic metals Cr, Fe and Co too low in energy beside many of their compounds, so one that has been made can seem unstable, most of all where that element is among its competing phases.", "r²SCAN can give a metal moments that are too large, or that the real one lacks, and can choose the wrong order."], "values": {"sites": {"Ir1": {"isomer_shift_mm_per_s": 0.86, "quadrupole_splitting_mm_per_s": -0.87, "Vzz_1e21_V_per_m2": -5.62, "asymmetry": 0.16, "Vzz_axis": "at 36° to its shortest bond (to Ru)", "contact_hyperfine_field_T": null}, "Ir2": {"isomer_shift_mm_per_s": 0.6, "quadrupole_splitting_mm_per_s": -0.75, "Vzz_1e21_V_per_m2": -4.68, "asymmetry": 0.5, "Vzz_axis": "at 76° to its shortest bond (to Co)", "contact_hyperfine_field_T": null}, "Ir3": {"isomer_shift_mm_per_s": 0.59, "quadrupole_splitting_mm_per_s": -0.84, "Vzz_1e21_V_per_m2": -5.35, "asymmetry": 0.29, "Vzz_axis": "at 69° to its shortest bond (to Co)", "contact_hyperfine_field_T": null}}, "mean_isomer_shift_mm_per_s": 0.65}, "structure": {"cell": {"a": 4.608, "b": 4.607, "c": 7.055, "alpha": 71.17, "beta": 71.26, "gamma": 60.05}, "sites": [["Co", "2i", 0.2182, 0.5561, 0.3341], ["Ru", "2i", 0.3349, 0.3345, 0.0018], ["Ir", "1a", 0, 0, 0], ["Ir", "2i", 0.1094, 0.7739, 0.6684], ["Ir", "2i", 0.4433, 0.1121, 0.6672]], "relaxed_in": "r²SCAN", "starting_structure": "a calculated one from the Alexandria database"}, "ground_state": {"method": "r²SCAN", "program": "dft", "energy_above_hull_meV_per_atom": 79, "magnetic_order": "antiferromagnetic"}, "notes_on_the_results": {"notes": ["The parameters are for atoms at rest. Velocities are for the γ ray of 73 keV. The splitting has the sign of eQVzz, for the ground level's tabulated quadrupole moment Q of +751 mb (Stone, IAEA, INDC(NDS)-0833, 2021). A site's number counts its element's sites in the structure's order.", "At Ir1 the calculation gives a contact hyperfine field of zero.", "At Ir2 the calculation gives a contact hyperfine field of size 30.6 T.", "At Ir3 the calculation gives a contact hyperfine field of size 30.0 T.", "By Löwdin's projections in the DFT code, Ir1's d orbitals hold 7.85 electrons, and dxy + dx²−y² − (dxz + dyz)/2 − dz² is +0.02, with z along the axis of Vzz; Ir2's d orbitals hold 7.88 electrons, and dxy + dx²−y² − (dxz + dyz)/2 − dz² is +0.01, with z along the axis of Vzz; Ir3's d orbitals hold 7.88 electrons, and dxy + dx²−y² − (dxz + dyz)/2 − dz² is +0.01, with z along the axis of Vzz. These counts move charge from anions to cations, so they compare only between sites with like neighbours, and to about 0.03 electron. A positive imbalance makes Vzz more positive, but uneven p orbitals, which aren't counted, often outweigh it.", "The isomer shift is against Ir metal, from the density at the nucleus by a straight line that is fitted to the measured shifts of 7 sites. So few sites make the known error itself unsure, and five of them are complex ions, which we calculated in salts of our own choice."]}, "run_times": {"this_property": ["r²SCAN single point with electric field gradients (18 atoms, 784 k-points, spin-polarised): 3.0 min on 60 vCPUs (Intel Xeon).", "r²SCAN single point with electric field gradients on a coarser k-mesh as a check (18 atoms, 396 k-points, spin-polarised): 6.9 min on 16 vCPUs (Intel Xeon).", "r²SCAN single point (18 atoms, 396 k-points, spin-polarised): 3.9 min on 16 vCPUs (Intel Xeon).", "Together these used 5.8 vCPU-hours."]}}